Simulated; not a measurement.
{"formula": "RhPt2Al3", "space_group": "P4/mmm", "property": "relaxed structure and formation energy", "method": {"name": "r²SCAN", "program": "our DFT code", "known_error": "On alloys and other crystals with few anions or none in our tests, it missed measured formation enthalpies by 0.05 eV per atom and volumes by 1.5% on average. Its competing phases and elements may have used any of our builds. Put on one zero, their energies agreed within 0.13 meV per atom in nine of ten, but about one magnetic run in fifty ended in another state."}, "notes": ["A learned potential took the relaxation's first steps, and DFT finished it. No distortion of lower symmetry was looked for, except any that an order of spins or orbitals brings, so the crystal may be unstable against one.", "The values with spin–orbit coupling rest on a further run, with no atom moved. All the others leave it out. In our tests on six compounds, our DFT code and VASP differed by 0.01 eV per atom on average in the coupling's effect on the formation energy.", "The hull is built from a list of measured and predicted phases of these elements, in the same method. Most of those were relaxed by a learned potential and then loosely by DFT, which in a few left the potential's cell as it was.", "In our tests the cohesive energies of 22 transition metals missed by 0.4 eV per atom on average, and a compound carries its elements' errors in proportion.", "The states at the Fermi level are averaged over about 0.1 eV.", "A label such as Al1 counts that element's sites, in the structure's order.", "The formation energy is relative to fcc Rh, fcc Pt and fcc Al.", "Our list of phases has no other structure of this formula, so none was compared."], "structure": {"cell": {"a": 2.94, "c": 9.731}, "sites": [["Rh", "1a", 0, 0, 0], ["Pt", "2g", 0, 0, 0.3276], ["Al", "1d", 0.5, 0.5, 0.5], ["Al", "2h", 0.5, 0.5, 0.1577]], "relaxed_in": "r²SCAN", "before_relaxation": {"source": "a calculated one from the Alexandria database", "space_group": "P4/mmm", "cell": {"a": 3.017, "c": 9.46}, "sites": [["Rh", "1a", 0, 0, 0], ["Pt", "2g", 0, 0, 0.3279], ["Al", "1d", 0.5, 0.5, 0.5], ["Al", "2h", 0.5, 0.5, 0.1593]]}}, "values": {"formation_energy_eV_per_atom": -1.033, "energy_above_hull_meV_per_atom": 96, "cohesive_energy_eV_per_atom": 5.63, "band_gap_eV": 0.0, "states_at_fermi_level_per_eV_per_atom": 0.34, "unenhanced_sommerfeld_coefficient_mJ_per_K2_per_mol_of_atoms": 0.79, "density_g_per_cm3": 11.33, "volume_Å3_per_atom": 14.02, "magnetic_order": "none", "formation_energy_with_spin_orbit_eV_per_atom": -1.008, "band_gap_with_spin_orbit_eV": 0.0, "states_at_fermi_level_with_spin_orbit_per_eV_per_atom": 0.34, "dimensions_of_bonding": 3, "is_polar": false, "nearest_neighbours_Å": {"Rh–Al": 2.58, "Pt–Al": 2.66}, "neighbours": {"Rh": "8 Al at 2.58 Å and 4 Rh at 2.94 Å", "Pt": "8 Al (4 at 2.66 and 4 at 2.67 Å) and 4 Pt at 2.94 Å", "Al1": "8 Pt at 2.67 Å and 4 Al at 2.94 Å", "Al2": "4 Rh at 2.58 Å, 4 Pt at 2.66 Å and 4 Al at 2.94 Å"}, "shortest_distances_of_other_pairs_Å": {"Rh–Pt": 3.19}, "lowest_mixture_of_other_formulas": [{"formula": "PtAl", "space_group": "P2_13", "share_of_atoms": 0.667, "formation_energy_eV_per_atom": -1.11, "structure_is_from": "the Materials Project"}, {"formula": "RhAl", "space_group": "Pm-3m", "share_of_atoms": 0.333, "formation_energy_eV_per_atom": -1.167, "structure_is_from": "the Materials Project"}], "energy_above_that_mixture_meV_per_atom": 96}, "notes_on_the_results": {"notes": ["No lower state came from starting with parallel or opposed spins."]}, "run_times": {"relaxation_and_ground_state": ["The learned potential PET-MAD, first guess at the structure, which DFT may not use (6 atoms): 13 s on 4 vCPUs (AMD EPYC).", "Our DFT code, r²SCAN single point, 11 runs: from 4 s (6 atoms, 128 k-points, spin-polarised) to 22 s (12 atoms, 200 k-points, spin-polarised, light settings) on 4 vCPUs, summing to 1.8 min.", "Our DFT code, r²SCAN relaxation (6 atoms, 486 k-points, 7 steps): 10 s on 4 vCPUs (AMD EPYC).", "Our DFT code, r²SCAN single point with band energies (6 atoms, 512 k-points, bands at 247 k-points): 15 s on 4 vCPUs (Intel Xeon).", "Our DFT code, r²SCAN single point with density of states (6 atoms, 200 k-points, 1,600-point k-mesh for the density of states): 11 s on 4 vCPUs (AMD EPYC).", "Our DFT code, r²SCAN+SOC single point with density of states (6 atoms, 200 k-points, 1,600-point k-mesh for the density of states): 9 s on 16 vCPUs (AMD EPYC).", "Together these used 13 vCPU-minutes."]}}